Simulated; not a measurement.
{"formula": "Ag3InGa2Se6", "space_group": "I-4", "property": "dielectric response", "method": {"name": "r²SCAN perturbation theory for the field, and r²SCAN+rVV10 finite displacements for the vibrations, at 0 K", "program": "dft", "known_error": "In our tests against measurements, in r²SCAN, electronic permittivities over 5, in transition metals' compounds, were typically 16% too high (12 crystals), and static ones under 20 in those compounds were 13% off (10, mostly measured at room temperature)."}, "notes": ["In our tests on crystals that have gaps under 1.5 eV and no Pb or Bi, the electronic permittivity was up to 40% off.", "The indices and the reflectance, at normal incidence, hold well below the gap and above the vibrations, and the polarisability is by Clausius and Mossotti's relation. A single permittivity is a mean over directions, and the single index and the reflectance follow from the mean electronic permittivity. The principal indices are listed lowest first, and the birefringence is their spread.", "Tensors have x along a and y in the plane of a and b, and a Born tensor is that of the atom at its site's listed position, with a row for each direction of the field. An element's sites are numbered in the structure's order.", "The listed frequencies are harmonic, at Γ and transverse, with each degenerate set given once. Stability away from Γ wasn't calculated.", "The static permittivity is for a cell that keeps its shape, so it leaves out any part from a piezoelectric strain.", "The remaining notes are on the crystal's structure and ground state.", "r²SCAN+rVV10 puts Cu's and Ag's filled d levels too high, so such a compound's gap is typically 0.6 to 1.1 eV too narrow, and can close."], "caution": "Some of these results are doubtful; see the notes after them.", "values": {"static_permittivity": 10.7, "electronic_permittivity": 7.92, "ionic_permittivity": 2.82, "refractive_index": 2.81, "principal_refractive_indices": [2.81, 2.815, 2.815], "birefringence": 0.005, "reflectance_below_the_gap": 0.226, "electronic_polarisability_Å3_per_formula_unit": 50.9, "static_permittivity_tensor": [[10.7, 0, 0], [0, 10.7, 0], [0, 0, 10.8]], "electronic_permittivity_tensor": [[7.93, 0, 0], [0, 7.93, 0], [0, 0, 7.9]], "born_charges_e": [{"site": "Ag1", "mean": 1.19, "tensor": [[1.28, -0.09, 0], [0.09, 1.28, 0], [0, 0, 1.01]]}, {"site": "Ag2", "mean": 1.2, "tensor": [[1.3, 0.04, 0], [-0.04, 1.3, 0], [0, 0, 1.0]]}, {"site": "Ag3", "mean": 1.2, "tensor": [[1.23, -0.11, 0], [0.11, 1.22, 0], [0, 0, 1.16]]}, {"site": "Ag4", "mean": 1.2, "tensor": [[1.28, 0.06, 0], [-0.09, 1.31, 0], [0, 0, 1.01]]}, {"site": "In", "mean": 2.89, "tensor": [[2.8, -0.27, 0], [0.27, 2.77, 0], [0, 0, 3.09]]}, {"site": "Ga1", "mean": 2.72, "tensor": [[2.68, -0.36, 0], [0.36, 2.68, 0], [0, 0, 2.81]]}, {"site": "Ga2", "mean": 2.67, "tensor": [[2.62, 0.4, 0], [-0.4, 2.62, 0], [0, 0, 2.76]]}, {"site": "Ga3", "mean": 2.7, "tensor": [[2.75, 0.29, 0], [-0.42, 2.56, 0], [0, 0, 2.79]]}, {"site": "Se1", "mean": -1.97, "tensor": [[-1.74, 0.01, -0.01], [0, -2.25, 0.8], [0, 0.71, -1.92]]}, {"site": "Se2", "mean": -1.97, "tensor": [[-1.75, 0.07, -0.08], [0.1, -2.18, 0.76], [-0.13, 0.66, -1.99]]}, {"site": "Se3", "mean": -1.99, "tensor": [[-1.78, 0.08, -0.12], [0.1, -2.19, 0.74], [-0.11, 0.68, -2.0]]}], "infrared_active_frequencies_cm-1": [17, 19, 20, 35, 38, 41, 47, 50, 54, 60, 64, 74, 76, 122, 126, 127, 135, 147, 150, 153, 156, 156, 158, 160, 181, 194, 210, 212, 218, 238, 240, 242, 242, 244, 250, 255], "permittivity_that_each_adds": [0.06, 0.03, 0.02, 0.0, 0.01, 0.0, 0.01, 0.0, 0.01, 0.0, 0.02, 0.0, 0.04, 0.22, 0.02, 0.04, 0.06, 0.16, 0.32, 0.0, 0.03, 0.0, 0.06, 0.14, 0.0, 0.0, 0.44, 0.0, 0.1, 0.27, 0.09, 0.47, 0.07, 0.08, 0.0, 0.01], "other_optical_frequencies_cm-1": [41, 46, 69, 124, 153, 154, 158, 172, 182, 194, 202, 225, 253], "highest_polar_longitudinal_frequency_cm-1": 260}, "structure": {"cell": {"a": 6.027, "c": 33.686}, "sites": [["Ag", "2a", 0, 0, 0], ["Ag", "2c", 0, 0.5, 0.25], ["Ag", "4e", 0, 0, 0.3364], ["Ag", "4f", 0, 0.5, 0.5798], ["In", "4e", 0, 0, 0.166], ["Ga", "2b", 0, 0, 0.5], ["Ga", "2d", 0, 0.5, 0.75], ["Ga", "4f", 0, 0.5, 0.0804], ["Se", "8g", 0.2189, 0.2512, 0.46], ["Se", "8g", 0.229, 0.2606, 0.1204], ["Se", "8g", 0.2341, 0.2666, 0.7904]], "relaxed_in": "r²SCAN+rVV10", "starting_structure": "a calculated one from the Materials Project"}, "ground_state": {"method": "r²SCAN+rVV10", "program": "dft", "energy_above_hull_meV_per_atom": 1, "magnetic_order": "none"}, "notes_on_the_results": {"notes": ["The least direct gap is only 0.68 eV in r²SCAN+rVV10, whose gaps are usually too narrow, so the electronic permittivity and the figures that grow with it may be too large. In our tests r²SCAN's ε∞ was 7% above measurement in GaAs, but 29% in Cu₂O, whose band edge has d states.", "Of the 2.82 that the ions add to the mean permittivity, 0.47 comes from the vibration at 242 cm⁻¹ (kinetic energy 55% Ga and 44% Se), 0.44 from that at 210 cm⁻¹ (59% Se and 37% In) and 0.32 from that at 150 cm⁻¹ (68% Se, 19% Ag and 13% Ga). The lowest vibration that adds 0.1 or more is at 122 cm⁻¹ (47% Ag, 27% Se, 15% Ga and 11% In), and adds 0.22. The polar vibrations' mean frequency, weighted by what each adds and taken over inverse squares, is 131 cm⁻¹. That leaves out those under 20 cm⁻¹, which together add only 0.09.", "The lowest optical vibration's kinetic energy is 65% Ag and 32% Se, and the highest one's 51% Se and 48% Ga.", "The lowest frequency is too near zero to tell whether the crystal would distort, since for such a vibration a real one under 20 cm⁻¹ can't be told from an imaginary one."]}, "run_times": {"this_property": ["r²SCAN+rVV10 finite-difference Γ-point phonons with their ground state (24 atoms, 72 k-points): 21 min on 16 vCPUs (AMD EPYC).", "r²SCAN DFPT permittivity and Born charges with their ground state (24 atoms, 72 k-points, further k-points of its own for the field's response): 13 s on one H100 GPU.", "Together these used 5.6 vCPU-hours and 13 s of an H100."]}}